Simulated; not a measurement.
{"formula": "LuNiO3", "space_group": "P2_1/c", "property": "dielectric response", "method": {"name": "r²SCAN+U (U = 2.4 eV on Ni) finite displacements for the vibrations and the Born charges, by forces and Berry phases, and PBEsol+U (U = 6.2 eV on Ni) perturbation theory for the electronic permittivity, at 0 K, in its magnetic order", "program": "dft", "known_error": "In our tests on magnetic insulators, nearly all with a U, PBEsol's electronic permittivity on its own structures was typically 17% above the measured one (17 crystals, whose mean errors ran from 5 to 40%), and in CrN, where it stood in as it does here, both permittivities were about 35% above those of one measured film."}, "notes": ["The indices and the reflectance, at normal incidence, hold well below the gap and above the vibrations, and the polarisability is by Clausius and Mossotti's relation. A single permittivity is a mean over directions, and the single index and the reflectance follow from the mean electronic permittivity. The principal indices are listed lowest first, and the birefringence is their spread.", "Tensors have x along a and y in the plane of a and b, and a Born tensor is that of the atom at its site's listed position, with a row for each direction of the field. An element's sites are numbered in the structure's order.", "The listed frequencies are harmonic, at Γ and transverse, with each degenerate set given once. Stability away from Γ wasn't calculated.", "The remaining notes are on the crystal's structure and ground state.", "The measured crystal that matches it was made under high pressure, and may be only metastable at normal pressure.", "In our tests on oxides of divalent Mn or Ni, the gap in r²SCAN with a U was mostly too narrow, by up to 1.8 eV.", "r²SCAN+U can choose the wrong magnetic order, or give one to a crystal that really has none."], "caution": "Some of these results are doubtful; see the notes after them.", "values": {"static_permittivity": 28.8, "electronic_permittivity": 19.1, "ionic_permittivity": 9.73, "refractive_index": 4.37, "principal_refractive_indices": [4.177, 4.308, 4.602], "birefringence": 0.425, "reflectance_below_the_gap": 0.393, "electronic_polarisability_Å3_per_formula_unit": 10.5, "static_permittivity_tensor": [[28.5, 0, -0.8], [0, 30.3, 0], [-0.8, 0, 27.5]], "electronic_permittivity_tensor": [[18.4, 0, -0.4], [0, 21.2, 0], [-0.4, 0, 17.6]], "born_charges_e": [{"site": "Lu", "mean": 3.88, "tensor": [[3.98, 0.04, 0.45], [0.51, 4.03, 0.2], [-0.29, 0.8, 3.62]]}, {"site": "Ni1", "mean": 2.52, "tensor": [[2.33, -0.07, 0.24], [0.11, 2.77, -0.1], [-0.16, -0.03, 2.48]]}, {"site": "Ni2", "mean": 2.12, "tensor": [[1.99, 0.81, 1.19], [-0.72, 2.25, -0.11], [-1.23, -0.54, 2.13]]}, {"site": "O1", "mean": -2.03, "tensor": [[-2.51, 0.14, -0.44], [0.81, -1.84, 0.63], [-0.07, -0.21, -1.75]]}, {"site": "O2", "mean": -2.13, "tensor": [[-1.59, -0.99, -0.94], [0.04, -3.17, -1.09], [-0.18, -0.14, -1.62]]}, {"site": "O3", "mean": -2.04, "tensor": [[-2.04, 0.27, 0.21], [0.43, -1.53, 0.24], [1.23, 0.53, -2.56]]}], "infrared_active_frequencies_cm-1": [80, 117, 134, 172, 178, 179, 192, 200, 227, 270, 284, 284, 293, 301, 304, 316, 348, 364, 377, 434, 437, 457, 483, 505, 511, 534, 545, 548, 564, 575, 581, 599, 604], "permittivity_that_each_adds": [0.07, 0.03, 0.0, 1.92, 1.63, 0.01, 0.01, 0.55, 0.15, 0.02, 0.64, 0.3, 0.09, 0.69, 0.66, 0.01, 0.0, 0.02, 0.0, 0.45, 0.16, 0.01, 0.31, 0.55, 0.23, 0.24, 0.05, 0.03, 0.3, 0.0, 0.25, 0.33, 0.0], "other_optical_frequencies_cm-1": [102, 107, 127, 133, 136, 162, 267, 291, 301, 335, 348, 352, 395, 422, 447, 449, 465, 480, 481, 507, 524, 525, 532, 557], "highest_polar_longitudinal_frequency_cm-1": 620}, "structure": {"cell": {"a": 5.107, "b": 5.483, "c": 8.932, "beta": 124.67}, "sites": [["Lu", "4e", 0.2272, 0.0776, 0.7494], ["Ni", "2a", 0, 0, 0], ["Ni", "2d", 0.5, 0, 0.5], ["O", "4e", 0.143, 0.187, 0.4458], ["O", "4e", 0.2604, 0.7028, 0.4422], ["O", "4e", 0.3696, 0.0373, 0.2567]], "relaxed_in": "r²SCAN+U (U = 2.4 eV on Ni)", "starting_structure": "a measured one from the Crystallography Open Database"}, "ground_state": {"method": "r²SCAN+U", "program": "dft", "energy_above_hull_meV_per_atom": 0, "magnetic_order": "ferromagnetic"}, "notes_on_the_results": {"notes": ["Perturbation theory here doesn't take r²SCAN with spin, so the electronic permittivity is PBEsol+U's, on the same structure. HSE06 gave no electronic permittivity. The response to a field didn't converge with the k-points of our usual mesh, and no finer one was run. So PBEsol stood in for HSE06, with a U of 6.2 eV on Ni. In our tests PBEsol+U's value was 8 to 34% above HSE06's in seven magnets, and 81% in one with a narrow gap, so it doesn't compare well with another crystal's in HSE06.", "Of the 9.73 that the ions add to the mean permittivity, 1.92 comes from the vibration at 172 cm⁻¹ (kinetic energy 35% O, 33% Lu and 31% Ni) and 1.63 from that at 178 cm⁻¹ (39% Ni, 36% Lu and 26% O). The polar vibrations' mean frequency, weighted by what each adds and taken over inverse squares, is 235 cm⁻¹. That leaves out those under 117 cm⁻¹, which together add only 0.07.", "The lowest optical vibration's kinetic energy is 84% Lu, and the highest one's 77% O and 22% Ni.", "With so narrow a gap the electronic permittivity can be far off.", "The structure's symmetry forbids piezoelectricity.", "A comparison in PBEsol, with a U of 6.2 eV on Ni, on the crystal relaxed again, gave no result. In PBEsol+U the gap is only 0.07 eV, which is too small for the response to a field to be converged. That relaxation, and any run in PBEsol with phonons or Berry phases, count in this record's times, but not in its values."]}, "run_times": {"this_property": ["r²SCAN+U finite-difference Γ-point phonons with their ground state (20 atoms, 200 k-points, spin-polarised): 45 min on 16 vCPUs (AMD EPYC).", "r²SCAN+U single point with Berry-phase polarisation, 31 runs (20 atoms, 280 k-points, spin-polarised): 2.7 to 9.2 min each on 16 vCPUs, summing to 2.9 h.", "HSE06 single point (20 atoms, 36 k-points, spin-polarised): 4.9 min on 16 vCPUs (Intel Xeon).", "HSE06 DFPT permittivity and Born charges with their ground state (20 atoms, 36 k-points, spin-polarised): 65 min on 32 vCPUs (Intel Xeon).", "PBEsol+U single point, 18 runs (20 atoms, spin-polarised): from 13 s (24 k-points, light settings) to 91 s (54 k-points) on 4 vCPUs, summing to 12 min.", "PBEsol+U single point, 2 runs (20 atoms, spin-polarised): 21 s (192 k-points) and 47 s (200 k-points) on 16 vCPUs (AMD EPYC).", "PBEsol+U search for the lowest filling of the orbitals, 3 runs (20 atoms, 12 k-points, spin-polarised, light settings): 16 to 52 s each on 4 vCPUs, summing to 95 s.", "PBEsol+U single point with band energies, 7 runs (20 atoms, spin-polarised): from 28 s (200 k-points, bands at 20 k-points) to 2.6 min (200 k-points, bands at 203 k-points) on 16 vCPUs, summing to 11 min.", "PBEsol+U DFPT permittivity and Born charges with their ground state (20 atoms, 200 k-points, spin-polarised): 40 min on 32 vCPUs (Intel Xeon).", "PBEsol+U relaxation, 2 runs (20 atoms, spin-polarised): 5.2 min (96 k-points, 11 steps) and 6.6 min (420 k-points, 4 steps) on 16 vCPUs.", "Together these used 123 vCPU-hours."]}}